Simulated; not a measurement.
{"formula": "Sr2AgSbO6", "space_group": "P2_1/c", "property": "effective masses", "method": {"name": "r²SCAN without spin–orbit coupling or phonons, as the bare bands' conductivity masses, averaged over each edge's carriers at 300 K", "program": "The DFT code and BoltzTraP2 26.3.1"}, "notes": ["A carrier's mass is the harmonic mean over directions.", "The distance to the next band is the least at one k-point, among the states within 0.1 eV of the edge.", "Values are capped at 50 mₑ. A heavier mass is only rough, and the interpolation's noise can make it far too light.", "Coordinates of k are in the reciprocal axes of the conventional cell.", "The remaining notes are on the crystal's structure and ground state.", "In our tests on oxides and fluorides of Cu or Ag that is beyond divalent, the gap in r²SCAN was typically 45 to 65% narrower than HSE06's, which may itself be too wide."], "caution": "Some of these results are doubtful; see the notes after them.", "values": {"electron_mass_mₑ": 3.1, "electron_masses_by_direction_mₑ": {"along b": 1.1, "at 8° from the normal to the bc plane": 17, "at 8° from c": "over 50"}, "electron_density_of_states_mass_mₑ": 9.7, "effective_density_of_conduction_states_at_300_K_per_cm3": 7.6e+20, "conduction_bottom_at": "zone-boundary point k = (0, 0.5, 0)", "distance_to_the_next_conduction_band_eV": 0.0, "hole_mass_mₑ": 2.9, "hole_masses_by_direction_mₑ": {"along b": 1.9, "at 2° from the normal to the bc plane": 2.9, "at 2° from c": 6.5}, "hole_density_of_states_mass_mₑ": 3.2, "effective_density_of_valence_states_at_300_K_per_cm3": 1.4e+20, "valence_top_at": "Γ", "distance_to_the_next_valence_band_eV": 0.0}, "structure": {"cell": {"a": 5.26, "b": 5.475, "c": 10.874, "beta": 115.37}, "sites": [["Ag", "2a", 0, 0, 0], ["Sr", "4e", 0.2836, 0.0154, 0.7586], ["Sb", "2d", 0.5, 0, 0.5], ["O", "4e", 0.2238, 0.0053, 0.3114], ["O", "4e", 0.2971, 0.7414, 0.0672], ["O", "4e", 0.3227, 0.2351, 0.067]], "relaxed_in": "r²SCAN", "starting_structure": "a calculated one from the Alexandria database"}, "ground_state": {"method": "r²SCAN", "program": "dft", "energy_above_hull_meV_per_atom": 46, "magnetic_order": "none"}, "notes_on_the_results": {"notes": ["Electrons, whose edge lies at the zone-boundary point k = (0, 0.5, 0): 1.12 mₑ along b, 16.6 at 8° from the normal to the bc plane and 93 at 8° from c, with a harmonic mean of 3.11. Their density-of-states mass, with all bands and valleys, is 9.70 mₑ. Two bands meet at the edge, to within 5 meV.", "HSE06 puts the valence top near k = (0.2, 0, −0.5), so the holes' masses may differ from these.", "The gap of these bands, 1.45 eV, is well under HSE06's with spin–orbit coupling, 2.51, so their edges may be other states than the real ones, or have other shapes.", "A check of the slopes at some points suggests that the interpolation makes the holes about 9% too heavy."], "on_the_method": {"known_error": "We have no test on bands as narrow as its electrons', whose masses depend strongly on the functional, and whose real carriers often hop as small polarons."}}, "run_times": {"this_property": ["r²SCAN single point with band energies, 6 runs (20 atoms, 36 k-points): from 7 s (bands at 57 k-points) to 21 s (bands at 320 k-points) on 16 vCPUs (AMD EPYC), summing to 93 s.", "r²SCAN single point with band energies (20 atoms, 36 k-points, bands at 1 k-point): 13 s on 4 vCPUs (AMD EPYC).", "BoltzTraP2, band interpolation and Boltzmann transport (20 atoms, 8 bands, 652 irreducible k-points): 25 s on 4 vCPUs (Intel Xeon).", "Together these used 27 vCPU-minutes."]}}